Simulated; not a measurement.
{"formula": "CrTaO4", "space_group": "Cmmm", "property": "band gap and magnetic moments under pressure", "method": {"name": "r²SCAN+U (U = 1 eV on Cr), from cells of slightly less and more volume with the shape and atoms relaxed, at 0 K", "program": "dft", "known_error": "In our tests of r²SCAN on nine mostly stiff crystals without moments, the gap's dE/d ln V was on average 1.0 eV from the measured one and its dE/dP 7 meV per GPa, though a soft crystal's error per GPa can be many times that, and those tests say nothing of a magnet's slopes."}, "notes": ["The slopes leave out spin–orbit coupling, which can change them.", "The remaining notes are on the crystal's structure and ground state.", "In our tests on oxides, the gap in r²SCAN with a U missed measured ones by 0.5 eV on average, and was about as often too wide as too narrow.", "r²SCAN+U can choose the wrong magnetic order, or give one to a crystal that really has none."], "caution": "The crystal's structure or ground state is in some doubt; see the notes after the results.", "values": {"gap_slope_with_pressure_meV_per_GPa": -11.2, "gap_slope_with_log_volume_eV": 2.61, "least_direct_gap_slope_with_log_volume_eV": 2.6, "log_moment_slope_with_log_volume": 0.2, "hydrostatic_bulk_modulus_GPa": 232}, "measured": ["Measured on TaCrO4 (alloy, P42/mnm): bulk modulus 181 GPa."], "structure": {"cell": {"a": 6.471, "b": 6.583, "c": 3.06}, "sites": [["Cr", "2a", 0, 0, 0], ["Ta", "2c", 0.5, 0, 0.5], ["O", "4h", 0.1968, 0, 0.5], ["O", "4i", 0, 0.3051, 0]], "relaxed_in": "r²SCAN+U (U = 1 eV on Cr)", "starting_structure": "a calculated one from the Alexandria database"}, "ground_state": {"method": "r²SCAN+U", "program": "dft", "energy_above_hull_meV_per_atom": 24, "band_gap_eV": 1.38, "band_gap_with_spin_orbit_eV": 1.39, "magnetic_order": "antiferromagnetic"}, "notes_on_the_results": {"notes": ["With 2% less and more volume (steps of 0.02 in ln V), and the shape and atoms relaxed, in the same magnetic order, the pressure changes by +4.88 and −4.41 GPa, which is a bulk modulus of 232 GPa. Each 1% of volume changes a by 0.33%, b by 0.46% and c by 0.20%.", "The r²SCAN+U gap changes by −53 meV when squeezed and by +51 meV when stretched, so dE/d ln V is 2.61 eV and dE/dP is −11.2 meV per GPa.", "The least direct gap changes by −53 meV when squeezed and by +51 meV when stretched, so its dE/d ln V is 2.60 eV and its dE/dP is −11.2 meV per GPa.", "The integral of the spin density's size, which is 0.52 μB per atom, changes by −0.39% when squeezed and by +0.40% when stretched, so d ln m/d ln V is 0.20.", "The remaining notes are on the crystal's structure and ground state.", "The crystal lies 24 meV per atom above another structure of this formula, one from the Materials Project in space group I4_1md."]}, "run_times": {"this_property": ["r²SCAN+U relaxation in a fixed cell, 7 runs (12 atoms, 288 k-points, spin-polarised): from 11 s (2 steps) to 37 s (3 steps) on 16 vCPUs, summing to 3.3 min.", "r²SCAN+U single point with band energies, 3 runs (12 atoms, 288 k-points, bands at 69 k-points, spin-polarised): 14 to 17 s each on 16 vCPUs (Intel Xeon), summing to 46 s.", "Together these used 65 vCPU-minutes."]}}